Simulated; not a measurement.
{"film": "amorphous In–Ga–Zn oxide (In:Ga:Zn = 4:1:1)", "defect": "one H in an oxygen vacancy", "method": "Plane-wave PAW DFT in VASP 6.6.1, with the potentials In_d, Ga_d_GW, Zn, O and H, at 450 eV, in a periodic amorphous cell of about 72 metal atoms, made self-consistent at the one k-point (¼, ¼, ¼). Each run begins with a rough one in PBEsol, which in a charged cell gives a BRMIX warning, as it starts from neutral atoms. Every run is a single point at a structure that r²SCAN relaxed in our DFT code, in a cell that a learned potential had quenched. A defect's structure is a minimum from a search about one site. It needn't be the lowest there, nor its charge the stable one. The cell has one defect for about 100 O, and a uniform background cancels any charge. Its O are matched to the perfect film's by the least movement, which also names any vacant site, and a distance from the defect is from the nearest of that site and its H. r²SCAN and LAK are meta-GGAs, and HSE06 is a screened hybrid. A quadrupole coupling, as NMR sees it, is C_Q = eQV_zz/h, where V_zz is the largest principal value in size of the electric field gradient at the nucleus, with the atoms at rest and no spin. η is that tensor's asymmetry, from 0 to 1, and near 1 the sign of C_Q means little. Q is 2.85783 for ²H, −25.58 for ¹⁷O, 772 for ¹¹⁵In, 107 for ⁷¹Ga and 122 for ⁶⁷Zn, in mb (Pyykkö, Mol. Phys. 116, 1328, 2018), the last good to 8%. The cores are frozen, so their polarisation is left out. The atoms described are any H, any hydroxyl's O, the nearest metal to any H on metal and, where electrons are trapped, the nearby metal or pair of metals whose spheres gain most s electrons in r²SCAN. Beside an H, those must also match the metals that hold the electrons in our DFT code. If that leaves no O or no metal, the most changed one is added, which is that within 4 Å whose 1s level the defect moves most, up or down. In, Ga and Zn count as bonded to O within 2.65, 2.35 and 2.5 Å, and to H within 2.45, 2.2 and 2.25, and H to O within 1.3.", "film's_making": "The film is modelled by 7 cubic, periodic and stoichiometric cells of 174 atoms, with no surface and no hydrogen of their own. A learned potential cooled each from a melt, at 10 K/ps from 1,900 to 700 K, at no pressure. 1 more of this film's cells was dropped for beginning to crystallise. r²SCAN relaxed the cells to zero pressure, though a cube keeps a shear stress of about 1 GPa, and aged them: it put a vacancy (neutral, and +2) or a proton at each O, or a hydride beside each metal atom, relaxed, undid that and relaxed again, and kept any form that was over 0.04 eV lower with no O–O or metal–metal bond. A wider search can still find lower ones. A sputtered or ALD film isn't made so, and its structure may differ.", "known_errors": "Against PySCF's r²SCAN with all electrons in 11 small molecules, the gradients at In, Ga and Zn were on average 10 to 12% too small with the usual potentials, and 2 to 4% with semicore ones, which free the next s and p shells. With either they were about 4% too small at O, and 3% too large at H. In four cells of amorphous InGaZnO₄, semicore potentials raised In's by 10%, Ga's by 9% and Zn's by 4%. No value here is corrected for that. In five defects' cells with the usual potentials, a cutoff of 600 eV or four k-points moved an element's in r²SCAN by under 1% on average. No larger cell was tried, and no second code has repeated a film.", "lab_check": "Against seven measured couplings of Zn, Ga and O in crystalline oxides and hydroxides, r²SCAN's median miss was 20%, which misses our bar of 15%, LAK's 20% and HSE06's 18%. r²SCAN's were 20 to 26% too small at three Ga, 43% at the one Zn, and up to 17% too large at three O. With semicore potentials, which we tried afterwards, its median miss was 18%. We found none at In or H, or in a film.", "series": "Quadrupole couplings: single H atoms in oxygen vacancies in amorphous In–Ga–Zn oxide (In:Ga:Zn = 4:1:1)", "cell": {"name": "cell 1, site 134", "atoms_with_no_defect": "In48 Ga12 Zn12 O102", "side_Å": 13.16, "film's_density_g/cm³": 6.37}, "charge": "+1", "hydrogen_is": "H on metal", "metals_about_the_vacant_site_in_the_perfect_film": "In2Ga2", "atoms_within_4_Å_of_the_defect_or_described_below,_by_their_numbers_in_this_cell,_xyz_in_Å": "the vacant site: 0.10 0.03 -0.20; H 173: 0.00 0.00 0.00; Ga 53: -1.11 -1.19 0.45; Ga 54: 1.24 1.14 0.95; In 4: -1.12 1.44 -1.58; In 18: 1.68 -0.83 -1.84; O 146: 2.37 0.85 -0.64; O 120: 0.21 0.28 -2.75; O 132: -0.09 1.27 2.31; O 166: -2.21 -0.49 -1.37; O 90: 2.18 -0.26 1.74; O 128: -0.24 -2.01 1.96; O 143: -2.47 -0.33 1.37; O 123: -0.77 -2.73 -0.52; O 118: -1.68 2.46 0.31; Ga 58: -1.99 1.49 2.03; O 131: 2.19 -2.50 -0.59; O 75: 1.31 3.02 0.72; O 137: 0.09 3.15 -1.53; Zn 71: 3.31 -1.50 0.57; In 2: 0.96 -1.07 3.45; In 11: 0.76 -3.63 0.66; Ga 56: -0.35 3.91 0.27; In 6: 2.15 3.15 -1.52", "nuclei": [{"nucleus": "²H of atom 173", "is": "an H on metal", "neighbours_(and_how_many_O_each_metal_has)": "Ga at 1.69 Å (4 O), Ga at 1.93 Å (4 O), In at 2.42 Å (5 O); nearest O at 2.60 and 2.64 Å", "C_Q_MHz": {"r²SCAN": 0.055, "LAK": 0.056, "HSE06": 0.057}, "η": {"r²SCAN": 0.22, "LAK": 0.22, "HSE06": 0.21}}, {"nucleus": "¹⁷O of atom 120", "is": "the most changed O within 4 Å", "neighbours_(and_how_many_O_each_metal_has)": "In at 2.06 Å (5 O), In at 2.11 Å (5 O), In at 2.12 Å (5 O)", "from_the_defect_Å": 2.57, "in_the_perfect_film": "In at 2.06 Å (5 O), In at 2.07 Å (6 O), In at 2.13 Å (6 O)", "moved_from_there_Å": 0.15, "in_the_perfect_film_in_r²SCAN": {"C_Q_MHz": 4.07, "η": 0.18}, "C_Q_MHz": {"r²SCAN": 4.67, "LAK": 4.32, "HSE06": 4.94}, "η": {"r²SCAN": 0.29, "LAK": 0.31, "HSE06": 0.29}}, {"nucleus": "⁷¹Ga of atom 53", "is": "the nearest metal to an H on metal", "neighbours": "O at 1.85, 1.86, 1.93 and 2.24 Å; H at 1.69 Å; nearest metal In at 3.08 Å", "from_the_defect_Å": 1.69, "in_the_perfect_film": "O at 1.85, 1.86, 1.86, 1.93 and 2.30 Å; nearest metal In at 3.06 Å", "moved_from_there_Å": 0.02, "in_the_perfect_film_in_r²SCAN": {"C_Q_MHz": -17.8, "η": 0.95}, "C_Q_MHz": {"r²SCAN": -21.6, "LAK": -21.8, "HSE06": -22.6}, "η": {"r²SCAN": 0.43, "LAK": 0.42, "HSE06": 0.42}}], "other_atoms_within_4_Å": {"columns": "the atom (and its neighbours), its distance from the defect in Å, C_Q in MHz in the perfect film in r²SCAN, the same here in r²SCAN, LAK and HSE06, and η here in r²SCAN", "rows": ["Ga 54 (4 O and 1 H, was 5 O) 1.93 11.6 37.2 37.5 38.4 0.15", "In 4 (5 O and 1 H, was 6 O) 2.32 120 128 126 134 0.37", "In 18 (5 O, was 6 O) 2.43 -202 232 229 242 0.86", "O 146 (In3Ga) 2.45 1.91 3.21 3.08 3.32 0.14", "O 132 (Ga2Zn) 2.64 3.66 4.03 3.81 4.18 0.67", "O 166 (In3Ga) 2.64 3.49 3.30 3.11 3.48 0.75", "O 90 (In2GaZn) 2.80 -1.60 -1.88 -1.81 -1.89 0.34", "O 128 (In3Ga) 2.82 -1.62 1.91 1.76 2.02 0.89", "O 143 (In2Ga2) 2.84 -2.34 -2.40 -2.31 -2.50 0.59", "O 123 (In2Ga) 2.88 3.84 3.73 3.41 3.97 0.61", "O 118 (In2Ga2) 3.00 1.95 1.54 1.53 1.47 0.27", "Ga 58 (5 O) 3.21 26.2 25.7 26.0 26.5 0.39", "O 131 (In3Zn) 3.30 -2.33 -2.21 -2.08 -2.30 0.88", "O 75 (In2Ga2) 3.36 4.50 4.50 4.30 4.56 0.41", "O 137 (In2Ga) 3.39 3.94 4.01 3.71 4.16 0.33", "Zn 71 (4 O) 3.64 -23.9 -26.5 -26.9 -27.4 0.87", "In 2 (5 O) 3.73 -217 -220 -218 -232 0.63", "In 11 (6 O) 3.77 -194 -189 -188 -200 0.46", "Ga 56 (5 O) 3.94 16.8 18.6 18.7 19.3 0.50", "In 6 (6 O) 3.96 184 208 206 219 0.86"]}, "run_times": ["r²SCAN ground state, with core levels and field gradients, in VASP, 2 runs (174 atoms): 475 to 799 s each on 16 vCPUs (AMD EPYC, Intel Xeon).", "LAK ground state, with core levels and field gradients, in VASP (174 atoms): 634 s on 16 vCPUs (Intel Xeon).", "HSE06 ground state, with core levels and field gradients, in VASP (174 atoms): 2,566 s on 16 vCPUs (Intel Xeon)."]}